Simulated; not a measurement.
{"formula": "TcOCl2", "space_group": "Immm", "property": "Bader charges", "method": {"name": "r²SCAN+rVV10, with Bader's analysis of the density", "program": "our DFT code", "known_error": "In our tests on over 100 crystals, our DFT code's and VASP's mean charges of an element differed by 0.01 e in the median, and by about 0.3 e at most, in perchlorates, where our DFT code's match a calculation with all the electrons."}, "notes": ["A Bader charge is not an oxidation state: in a salt it's usually smaller, and in an alloy it also counts how the atoms share the space.", "Our own script averages the atoms' charges, and gives any maximum of the density on a bond between two like atoms of a non-metal or metalloid to those atoms.", "Electrons between the atoms, as in an electride, count as an atom's unless the density has a maximum there.", "The remaining notes are on the crystal's structure and ground state.", "Without a U, r²SCAN+rVV10 can turn an insulating oxide or halide with moments into a metal.", "r²SCAN+rVV10 can give a metal moments that are too large, or that the real one lacks, and can choose the wrong order."], "values": {"mean_charges_e": {"Tc": 1.83, "O": -0.91, "Cl": -0.46}, "mean_basin_volumes_Å3": {"Tc": 11.7, "O": 12.6, "Cl": 24.9}}, "structure": {"cell": {"a": 3.373, "b": 3.682, "c": 11.955}, "sites": [["Tc", "2a", 0, 0, 0], ["O", "2d", 0.5, 0, 0.5], ["Cl", "4j", 0.5, 0, 0.1445]], "relaxed_in": "r²SCAN+rVV10", "starting_structure": "a calculated one from the Alexandria database"}, "ground_state": {"method": "r²SCAN+rVV10", "program": "our DFT code", "energy_above_hull_meV_per_atom": 76, "magnetic_order": "antiferromagnetic"}, "run_times": {"this_property": ["Our DFT code, r²SCAN+rVV10 single point with Bader charges (16 atoms, 324 k-points, spin-polarised): 37 s on 16 vCPUs (AMD EPYC)."]}}